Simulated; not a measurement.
{"formula": "EuAg4In8", "space_group": "I4/mmm", "property": "magnetic ordering temperature, exchange couplings and magnons", "method": {"name": "r²SCAN+U (U = 5.4 eV on Eu) linear response, with a classical Monte Carlo", "program": "The DFT code and UppASD 6.0.2"}, "notes": ["These values belong to the calculated collinear order, which may well not be the real one, and another order would have others.", "The spins are turned slightly, with all the electrons free to relax, and the energy is mapped on E = −Σ J e·e over pairs of unit vectors, so a positive J favours parallel spins.", "The model leaves out anisotropy, which can hold a collinear order against a small gain.", "The Curie–Weiss temperature is much rougher than an ordering temperature, and can have the wrong sign where couplings compete.", "A coupling's neighbours are the number of such pairs that an atom of its first site has, on average.", "The remaining notes are on the crystal's structure and ground state.", "r²SCAN puts Eu's filled 4f levels too high, which narrows the gap of a compound of divalent Eu or closes it, and its volume can be 5% too small.", "r²SCAN can choose the wrong magnetic order in a metal."], "caution": "Some of these results are doubtful; see the notes after them.", "structure": {"cell": {"a": 10.027, "c": 5.876}, "sites": [["Eu", "2a", 0, 0, 0], ["Ag", "8f", 0.25, 0.25, 0.25], ["In", "8i", 0.3459, 0, 0], ["In", "8j", 0.2846, 0.5, 0]], "relaxed_in": "r²SCAN", "starting_structure": "a measured one from the Crystallography Open Database"}, "values": {"neel_temperature_K": null, "mean_field_temperature_K": null, "curie_weiss_temperature_K": -10, "model_keeps_the_order": false, "magnon_bandwidth_meV": null, "mean_spins_with_what_they_induce_μB": {"Eu": 7.12}, "chief_couplings": [{"pair": "Eu–Eu", "distance_Å": 5.88, "neighbours": 2, "spins": "parallel", "J_meV": 0.56}, {"pair": "Eu–Eu", "distance_Å": 7.68, "neighbours": 8, "spins": "opposed", "J_meV": -0.29}, {"pair": "Eu–Eu", "distance_Å": 10.03, "neighbours": 4, "spins": "parallel", "J_meV": -0.33}, {"pair": "Eu–Eu", "distance_Å": 11.62, "neighbours": 8, "spins": "parallel", "J_meV": -0.09}, {"pair": "Eu–Eu", "distance_Å": 11.75, "neighbours": 2, "spins": "parallel", "J_meV": -0.11}, {"pair": "Eu–Eu", "distance_Å": 15.45, "neighbours": 8, "spins": "parallel", "J_meV": 0.1}]}, "measured": ["The measured magnetic order is antiferromagnetic, down to 2 K, by magnetic susceptibility, on ground single crystals (Subbarao et al., Journal of Solid State Chemistry, 2015).", "The measured Néel temperature is about 5.4 K, by magnetic susceptibility, on ground single crystals (Subbarao et al., Journal of Solid State Chemistry, 2015).", "A real order can be non-collinear, or repeat over a longer distance than any of the few arrangements that are calculated."], "ground_state": {"method": "r²SCAN", "program": "dft", "energy_above_hull_meV_per_atom": 27, "magnetic_order": "antiferromagnetic"}, "notes_on_the_results": {"notes": ["Europium's couplings are weak, so they can be sensitive to the PAW data, to the U, and to the orbitals on which that acts, which here are orthogonalised pseudo-atomic ones.", "In this calculation it is a metal.", "All of one atom's couplings add up to: Eu +2.17 meV. In such a sum each counts as positive where it favours this order. The model fades them out between 12 and 24 Å, and each sum is of the faded ones, though the chief couplings are given whole. In the model, parallel spins lie 2.4 meV per spin above this order, with the structure held.", "Cooled in UppASD, the model ends in a spiral or canted state, 0.34 meV per spin below this order. That gain is 23.8% of the cooled state's energy. In that state the Eu–Eu pairs at 7.68 Å that are opposed in this order have a mean cosine of 0.00, and the Eu–Eu pairs at 10.03 Å that are parallel in this order have a mean cosine of −1.00.", "In a classical Monte Carlo (UppASD) the cooled state orders at 6.8 K, against 11 K in mean field. Since that state isn't the collinear order that was calculated, neither of its temperatures is given as a value. Couplings from small turns may not hold so far from the calculated order, so they suggest only that turning some spins would lower it.", "The response is on a k-mesh of 225 points, with a smearing of 0.1 eV.", "A metal's distant couplings converge slowly. In our test on 142 metals of up to 16 atoms, by the force theorem, a k-mesh 1.5 times as fine, with the couplings faded out by 36 Å, changed the mean-field temperature by a median 1%. It changed those stiffnesses and magnon speeds that we would give as values by a median 3%, and one in ten by over 14%, and it reversed the order's stability against small turns in 9 of the metals.", "The remaining notes are on the crystal's structure and ground state.", "Its volume ends 7% larger than in the measured structure from which it began, which is beyond the usual error."]}, "run_times": {"this_property": ["r²SCAN+U single point (26 atoms, 24 k-points, spin-polarised, light settings): 36 s on 4 vCPUs (AMD EPYC).", "r²SCAN+U single point with exchange couplings (26 atoms, 225 k-points, spin-polarised): 6.0 min on 60 vCPUs (Intel Xeon).", "UppASD, classical Heisenberg Monte Carlo temperature scan with the model's ground state (2 spins and 204 couplings per cell, supercells of some thousands of spins): 3.7 min on 2 vCPUs (AMD EPYC).", "Together these used 6.1 vCPU-hours."]}}